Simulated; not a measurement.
{"formula": "Sr2NiPdP2", "space_group": "P-6m2", "property": "magnetic moments under pressure", "method": {"name": "r²SCAN, from cells of slightly less and more volume with the shape and atoms relaxed, at 0 K", "program": "dft", "known_error": "In our tests of r²SCAN on three strongly magnetic metals, the net moment's fall with pressure was within 12% of the measured one in two of them, but three times too small in YFe₂, and in 29 crystals whose d ln m/d ln V was 1 or more, another meta-GGA found no magnetic order in half, and typically differed by a factor of two in the rest."}, "caution": "The crystal's structure or ground state is in some doubt; see the notes after the results.", "structure": {"cell": {"a": 4.036, "c": 8.947}, "sites": [["Sr", "2g", 0, 0, 0.2444], ["Ni", "1c", "1/3", "2/3", 0], ["Pd", "1f", "2/3", "1/3", 0.5], ["P", "1d", "1/3", "2/3", 0.5], ["P", "1e", "2/3", "1/3", 0]], "relaxed_in": "r²SCAN", "starting_structure": "a calculated one from the Open Quantum Materials Database"}, "values": {"log_moment_slope_with_log_volume": null, "hydrostatic_bulk_modulus_GPa": 79.8}, "ground_state": {"method": "r²SCAN", "program": "dft", "energy_above_hull_meV_per_atom": 49, "magnetic_order": "ferromagnetic", "kind_of_order_is_decided_in_this_method": false}, "notes_on_the_results": {"notes": ["With 2% less and more volume (steps of 0.02 in ln V), and the shape and atoms relaxed, in the same magnetic order, the pressure changes by +1.66 and −1.53 GPa, which is a bulk modulus of 79.8 GPa. Each 1% of volume changes a by 0.26% and c by 0.49%.", "The moments are too weak for a slope, at 0.045 μB per atom. From the squeezed cell to the stretched one, the integral of the spin density's size is 0.044, 0.045 and 0.046 μB per atom.", "The remaining notes are on the crystal's structure and ground state.", "The magnetic order is undecided, since the lowest states are too close to rank with confidence. DFT often gives a metal weak moments that the real one lacks, so this one's may not be real."]}, "run_times": {"this_property": ["r²SCAN relaxation in a fixed cell, 5 runs (6 atoms, 864 k-points, spin-polarised): from 11 s (1 step) to 19 s (3 steps) on 16 vCPUs (AMD EPYC), summing to 76 s."]}}